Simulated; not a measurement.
{"formula": "Na2YNpO6", "space_group": "P2_1/c", "property": "band gap", "method": {"name": "HSE06, without phonons or spin–orbit coupling, but for the values that name the coupling", "program": "dft", "known_error": "In our three tests on gaps that end in an empty f level, HSE06 without spin–orbit coupling lay 0 to 1.1 eV above the measured optical gap."}, "notes": ["The change that spin–orbit coupling makes to the gap is from HSE06 made self-consistent with it.", "Coordinates of k are in the reciprocal axes of the conventional cell."], "values": {"band_gap_eV": 3.15, "gap_type": "indirect, but nearly direct", "valence_top_at": "zone-boundary point k = (0, 0.5, 0)", "conduction_bottom_at": "zone-boundary point k = (0.5, 0, 0)", "least_direct_gap_eV": 3.17, "least_direct_gap_at": "zone-boundary point k = (0, 0.5, 0)", "band_gap_with_spin_orbit_eV": 2.78, "gap_type_with_spin_orbit": "indirect", "least_direct_gap_with_spin_orbit_eV": 2.84}, "structure": {"cell": {"a": 5.691, "b": 5.854, "c": 9.959, "beta": 124.85}, "sites": [["Na", "4e", 0.2392, 0.0418, 0.7481], ["Y", "2a", 0, 0, 0], ["Np", "2d", 0.5, 0, 0.5], ["O", "4e", 0.1619, 0.1852, 0.4497], ["O", "4e", 0.2625, 0.7148, 0.443], ["O", "4e", 0.3667, 0.0397, 0.2651]], "relaxed_in": "r²SCAN", "starting_structure": "a calculated one from the Alexandria database"}, "ground_state": {"method": "r²SCAN", "program": "dft", "energy_above_hull_meV_per_atom": 42, "band_gap_eV": 1.44, "band_gap_with_spin_orbit_eV": 1.11, "magnetic_order": "none"}, "run_times": {"this_property": ["HSE06 single point with band energies, 2 runs (20 atoms): 59 s (18 k-points, bands at 3 k-points) and 7.3 min (60 k-points, bands at 9 k-points) on 16 vCPUs.", "HSE06+SOC single point with band energies (20 atoms, 18 k-points, bands at 3 k-points): 2.7 min on 32 vCPUs (AMD EPYC).", "Together these used 3.6 vCPU-hours."]}}